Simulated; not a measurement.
{"formula": "NaTlPb2Br6", "space_group": "R3", "property": "orbital make-up of the electronic states", "method": {"name": "r²SCAN+rVV10, with Löwdin's projections of the states", "program": "our DFT code", "known_error": "In our tests on 61 crystals, our DFT code and VASP agreed within 0.05 eV on a centre and 1 point on a share nine times in ten, but another choice of orbitals often changes a share by 10 to 60% of itself, and typically moves a centre by 0.1 eV, or by 0.3 for an early metal's d and 0.7 for a metal's p."}, "notes": ["Our DFT code projects the states on free atoms' orbitals, made orthogonal by Löwdin's method, and our own script averages over energy, so counts and shares are approximate.", "A shell's centre is the mean energy of the middle 80% of its filled states, over all its element's atoms, and its marks are the means around their 10% and 90% points. Its count includes its share of the bonds, so a formally empty shell has one too.", "Energies are from the valence-band top, and states are counted down to −17 eV. A shell may have gaps between its marks, so its centre is a mean and needn't be a level. Weight in a distant band can pull a mark far out, and the centre too.", "The shares of the highest filled and the lowest empty state are means over any states that are degenerate with them. Those within 0.3 eV can differ, since a flatter band nearby can outweigh that state.", "The rest of the states lies in shells that aren't named, such as most elements' outer s, or in no orbital, as between the atoms. Most metals' empty p shells aren't projected on, so their neighbours' counts and shares take in part of that weight.", "These states are calculated without spin–orbit coupling, which would split Br 4p, Pb 6p and Tl 6p.", "The remaining notes are on the crystal's structure and ground state.", "Without spin–orbit coupling, the gap in r²SCAN+rVV10 of a halide of Tl or Pb is typically about 10% too narrow.", "With spin–orbit coupling a gap in r²SCAN+rVV10 is usually too narrow, so it needn't be nearer the real one than the gap without."], "structure": {"cell": {"a": 7.75, "c": 20.39}, "sites": [["Na", "3a", 0, 0, 0], ["Tl", "3a", 0, 0, 0.4855], ["Pb", "3a", 0, 0, 0.1989], ["Pb", "3a", 0, 0, 0.6894], ["Br", "9b", 0.0157, 0.3535, 0.2672], ["Br", "9b", 0.0695, 0.7122, 0.7659]], "relaxed_in": "r²SCAN+rVV10", "starting_structure": "a calculated one from the Alexandria database"}, "values": {"filled_shells": {"Tl 6s": {"electrons_per_atom": 2.0, "centre_eV": -3.58, "lower_mark_eV": -4.6, "upper_mark_eV": -0.5}, "Tl 6p": {"electrons_per_atom": 0.8, "centre_eV": null, "lower_mark_eV": null, "upper_mark_eV": -1.5}, "Pb 6s": {"electrons_per_atom": 2.0, "centre_eV": -6.73, "lower_mark_eV": -8.2, "upper_mark_eV": -0.9}, "Pb 6p": {"electrons_per_atom": 1.4, "centre_eV": null, "lower_mark_eV": null, "upper_mark_eV": -1.9}, "Br 4p": {"electrons_per_atom": 5.5, "centre_eV": -1.89, "lower_mark_eV": -3.3, "upper_mark_eV": -0.9}}, "shares_within_0.3_eV_of_the_valence_band_top_percent": {"Br 4p": 73, "Pb 6s": 15, "Tl 6s": 9, "Pb 6p": 2, "the rest": 1}, "shares_within_0.3_eV_of_the_conduction_band_bottom_percent": {"Pb 6p": 73, "Br 4p": 8, "Tl 6p": 6, "the rest": 12}, "shares_of_the_highest_filled_state_percent": {"Br 4p": 73, "Pb 6s": 24, "Pb 6p": 1, "Tl 6s": 1, "the rest": 1}, "shares_of_the_lowest_empty_state_percent": {"Pb 6p": 77, "Br 4p": 6, "Tl 6p": 4, "the rest": 12}}, "ground_state": {"method": "r²SCAN+rVV10", "program": "our DFT code", "energy_above_hull_meV_per_atom": 63, "magnetic_order": "none"}, "notes_on_the_results": {"notes": ["Part of Tl 6p lies far down, among the s bands, which pull its lower mark down to −14.3 eV, and can pull its centre too, which comes out at −4.29 eV, so neither is given as a value.", "Part of Pb 6p lies far down, among the s bands, which pull its lower mark down to −14.2 eV, and can pull its centre too, which comes out at −4.05 eV, so neither is given as a value."]}, "run_times": {"this_property": ["Our DFT code, r²SCAN+rVV10 single point with density of states (10 atoms, 4×4×4 k-mesh, 9×9×9 k-mesh for the density of states): 22 s on 16 vCPUs (AMD EPYC)."]}}